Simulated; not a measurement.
{"series": "A molecule breaks one of a surface atom's bonds (the etchant: Br₂; the proton's relay: none; the surface: Ge(100)-(2×1), with one Br on each dimer atom; the site: 1; the atom's end groups: Br; the atom's bonds to the solid: 3; the kind of bond: one to the solid)", "what_changes": "the bond", "about": "These values are gathered from the members' own records, and the series may have further members that aren't given here. A pair of members is compared in the methods that have both. The methods disagree on it if two put it in opposite orders, each by more than any stated margin, and it's otherwise too close to tell if one is within that margin. Signs are counted likewise. A percentage is null where the mean size is within the margin. Agreement between methods doesn't show that they're right.", "quantities": [{"quantity": "the adsorption energy, in eV", "methods_and_checks": [{"for": ["to *Ge (a back bond)"], "about": "Plane-wave PAW DFT on slabs in VASP 6.6.1, with no zero-point terms. A learned potential proposed the structures, r²SCAN+rVV10 converged them, and any other method is a single point on those. Where 17 saddles from the same search were set against experiments, mostly for small molecules on silicon and metals, r²SCAN+rVV10's energy from the gas was off by 0.38 eV on average (70% of their mean size), and too low in 16. Against seven measured activation energies of eliminations from silanes, halodisilanes and germanes in the gas, r²SCAN+rVV10 with zero-point terms was off by 0.18 eV on average (8%), and missed our mark on the changes between like reactions (0.28 eV off, or about 100% of their mean size). On those molecules ωB97M-V (7%) and CCSD(T) (5%) met our marks. The highest step of one atom's removal didn't predict the measured activation energies of eight whole etches of Si and SiO₂, and missed our mark. Three of those, all by halogens or their atoms, had a stage for which no path to a stable product was found, and the other five were off by 0.8 eV on average (about 80%). These checks, and any counts of repeated searches, are from calculations in our DFT code, another code. The quickest 26 of 28 steps that were searched afresh in both codes had the same sort of outcome, though in one a search found only a part of the path. Their r²SCAN+rVV10 barriers and other energies differed by a mean 0.018 eV (under 2%), and by at most 0.05 eV but for two reaction energies (0.13 and 0.28 eV), whose searches probably found different products. The other 2 weren't compared. RPBE has no dispersion term, so can put a state that dispersion binds, as it does a large adsorbed molecule, far too high. The methods' agreement is therefore also counted without it."}, {"for": ["to *GeBr (a dimer bond)"], "about": "Plane-wave PAW DFT on slabs in VASP 6.6.1, with no zero-point terms. A learned potential proposed the structures, r²SCAN+rVV10 converged them, and any other method is a single point on those. Where 17 saddles from the same search were set against experiments, mostly for small molecules on silicon and metals, r²SCAN+rVV10's energy from the gas was off by 0.38 eV on average (70% of their mean size), and too low in 16. Against seven measured activation energies of eliminations from silanes, halodisilanes and germanes in the gas, r²SCAN+rVV10 with zero-point terms was off by 0.18 eV on average (8%), and missed our mark on the changes between like reactions (0.28 eV off, or about 100% of their mean size). On those molecules ωB97M-V (7%) and CCSD(T) (5%) met our marks. The highest step of one atom's removal didn't predict the measured activation energies of eight whole etches of Si and SiO₂, and missed our mark. Three of those, all by halogens or their atoms, had a stage for which no path to a stable product was found, and the other five were off by 0.8 eV on average (about 80%). These checks, and any counts of repeated searches, are from calculations in our DFT code, another code. The quickest 26 of 28 steps that were searched afresh in both codes had the same sort of outcome, though in one a search found only a part of the path. Their r²SCAN+rVV10 barriers and other energies differed by a mean 0.018 eV (under 2%), and by at most 0.05 eV but for two reaction energies (0.13 and 0.28 eV), whose searches probably found different products. The other 2 weren't compared. RPBE has no dispersion term, so can put a state that dispersion binds, as it does a large adsorbed molecule, far too high. The methods' agreement is therefore also counted without it. A value “on a cluster” is a hybrid's on the slab, corrected to the named method on a cluster that is cut from it, and so isn't independent of that hybrid's."}], "members": [{"member": "to *Ge (a back bond)", "note": "Its own record lists a doubt. A search for the etchant's first reaction there has a record of its own.", "r²SCAN+rVV10": -0.23, "HSE06-D3(BJ)": -0.27, "rev-vdW-DF2": -0.22, "RPBE": 0.13}, {"member": "to *GeBr (a dimer bond)", "note": "Its own record lists a doubt.", "r²SCAN+rVV10": -0.26, "HSE06-D3(BJ)": -0.3, "rev-vdW-DF2": -0.27, "RPBE": 0.12, "ωB97M-V on a cluster": -0.22}], "agreement": {"margin": 0.03, "all methods but RPBE and ωB97M-V on a cluster": {"on_each_member's_sign": {"agree": 2, "disagree": 0}, "on_each_pair's_order": {"agree": 0, "disagree": 0, "too_close_to_tell": 1}}, "all methods": {"on_each_member's_sign": {"agree": 0, "disagree": 2}, "on_each_pair's_order": {"agree": 0, "disagree": 0, "too_close_to_tell": 1}}, "HSE06-D3(BJ) against r²SCAN+rVV10": {"on_each_member's_sign": {"agree": 2, "disagree": 0}, "on_each_pair's_order": {"agree": 0, "disagree": 0, "too_close_to_tell": 1}, "mean_difference": -0.04, "mean_absolute_difference_as_percent_of_the_mean_size": 16.3, "mean_absolute_difference_in_changes_between_members_as_percent_of_their_mean_size": null}, "rev-vdW-DF2 against r²SCAN+rVV10": {"on_each_member's_sign": {"agree": 2, "disagree": 0}, "on_each_pair's_order": {"agree": 0, "disagree": 0, "too_close_to_tell": 1}, "mean_difference": 0.0, "mean_absolute_difference_as_percent_of_the_mean_size": 4.1, "mean_absolute_difference_in_changes_between_members_as_percent_of_their_mean_size": null}, "RPBE against r²SCAN+rVV10": {"on_each_member's_sign": {"agree": 0, "disagree": 2}, "on_each_pair's_order": {"agree": 0, "disagree": 0, "too_close_to_tell": 1}, "mean_difference": 0.37, "mean_absolute_difference_as_percent_of_the_mean_size": 151.0, "mean_absolute_difference_in_changes_between_members_as_percent_of_their_mean_size": null}}}, {"quantity": "the reaction energy, in eV", "methods_and_checks": [{"for": ["to *Ge (a back bond)"], "about": "Plane-wave PAW DFT on slabs in VASP 6.6.1, with no zero-point terms. A learned potential proposed the structures, r²SCAN+rVV10 converged them, and any other method is a single point on those. Where 17 saddles from the same search were set against experiments, mostly for small molecules on silicon and metals, r²SCAN+rVV10's energy from the gas was off by 0.38 eV on average (70% of their mean size), and too low in 16. Against seven measured activation energies of eliminations from silanes, halodisilanes and germanes in the gas, r²SCAN+rVV10 with zero-point terms was off by 0.18 eV on average (8%), and missed our mark on the changes between like reactions (0.28 eV off, or about 100% of their mean size). On those molecules ωB97M-V (7%) and CCSD(T) (5%) met our marks. The highest step of one atom's removal didn't predict the measured activation energies of eight whole etches of Si and SiO₂, and missed our mark. Three of those, all by halogens or their atoms, had a stage for which no path to a stable product was found, and the other five were off by 0.8 eV on average (about 80%). These checks, and any counts of repeated searches, are from calculations in our DFT code, another code. The quickest 26 of 28 steps that were searched afresh in both codes had the same sort of outcome, though in one a search found only a part of the path. Their r²SCAN+rVV10 barriers and other energies differed by a mean 0.018 eV (under 2%), and by at most 0.05 eV but for two reaction energies (0.13 and 0.28 eV), whose searches probably found different products. The other 2 weren't compared. RPBE has no dispersion term, so can put a state that dispersion binds, as it does a large adsorbed molecule, far too high. The methods' agreement is therefore also counted without it."}, {"for": ["to *GeBr (a dimer bond)"], "about": "Plane-wave PAW DFT on slabs in VASP 6.6.1, with no zero-point terms. A learned potential proposed the structures, r²SCAN+rVV10 converged them, and any other method is a single point on those. Where 17 saddles from the same search were set against experiments, mostly for small molecules on silicon and metals, r²SCAN+rVV10's energy from the gas was off by 0.38 eV on average (70% of their mean size), and too low in 16. Against seven measured activation energies of eliminations from silanes, halodisilanes and germanes in the gas, r²SCAN+rVV10 with zero-point terms was off by 0.18 eV on average (8%), and missed our mark on the changes between like reactions (0.28 eV off, or about 100% of their mean size). On those molecules ωB97M-V (7%) and CCSD(T) (5%) met our marks. The highest step of one atom's removal didn't predict the measured activation energies of eight whole etches of Si and SiO₂, and missed our mark. Three of those, all by halogens or their atoms, had a stage for which no path to a stable product was found, and the other five were off by 0.8 eV on average (about 80%). These checks, and any counts of repeated searches, are from calculations in our DFT code, another code. The quickest 26 of 28 steps that were searched afresh in both codes had the same sort of outcome, though in one a search found only a part of the path. Their r²SCAN+rVV10 barriers and other energies differed by a mean 0.018 eV (under 2%), and by at most 0.05 eV but for two reaction energies (0.13 and 0.28 eV), whose searches probably found different products. The other 2 weren't compared. RPBE has no dispersion term, so can put a state that dispersion binds, as it does a large adsorbed molecule, far too high. The methods' agreement is therefore also counted without it. A value “on a cluster” is a hybrid's on the slab, corrected to the named method on a cluster that is cut from it, and so isn't independent of that hybrid's."}], "members": [{"member": "to *Ge (a back bond)", "note": "Its own record lists a doubt. A search for the etchant's first reaction there has a record of its own.", "r²SCAN+rVV10": -0.52, "HSE06-D3(BJ)": -0.54, "rev-vdW-DF2": -0.63, "RPBE": 1.04}, {"member": "to *GeBr (a dimer bond)", "note": "Its own record lists a doubt.", "r²SCAN+rVV10": -0.5, "HSE06-D3(BJ)": -0.55, "rev-vdW-DF2": -0.63, "RPBE": 1.1, "ωB97M-V on a cluster": -0.45}], "agreement": {"margin": 0.03, "all methods but RPBE and ωB97M-V on a cluster": {"on_each_member's_sign": {"agree": 2, "disagree": 0}, "on_each_pair's_order": {"agree": 0, "disagree": 0, "too_close_to_tell": 1}}, "all methods": {"on_each_member's_sign": {"agree": 0, "disagree": 2}, "on_each_pair's_order": {"agree": 0, "disagree": 0, "too_close_to_tell": 1}}, "HSE06-D3(BJ) against r²SCAN+rVV10": {"on_each_member's_sign": {"agree": 2, "disagree": 0}, "on_each_pair's_order": {"agree": 0, "disagree": 0, "too_close_to_tell": 1}, "mean_difference": -0.035, "mean_absolute_difference_as_percent_of_the_mean_size": 6.9, "mean_absolute_difference_in_changes_between_members_as_percent_of_their_mean_size": null}, "rev-vdW-DF2 against r²SCAN+rVV10": {"on_each_member's_sign": {"agree": 2, "disagree": 0}, "on_each_pair's_order": {"agree": 0, "disagree": 0, "too_close_to_tell": 1}, "mean_difference": -0.12, "mean_absolute_difference_as_percent_of_the_mean_size": 23.5, "mean_absolute_difference_in_changes_between_members_as_percent_of_their_mean_size": null}, "RPBE against r²SCAN+rVV10": {"on_each_member's_sign": {"agree": 0, "disagree": 2}, "on_each_pair's_order": {"agree": 0, "disagree": 0, "too_close_to_tell": 1}, "mean_difference": 1.58, "mean_absolute_difference_as_percent_of_the_mean_size": 309.8, "mean_absolute_difference_in_changes_between_members_as_percent_of_their_mean_size": null}}}]}